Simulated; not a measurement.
{"formula": "RuIn2", "space_group": "P4/mmm", "property": "electric field gradients and quadrupole couplings", "method": {"name": "r²SCAN", "program": "dft", "known_error": "In our tests on 74 crystals, 83 quadrupole couplings of various elements lay typically 10% from the measured ones, and within 25% four times in five, though small ones can be far off."}, "notes": ["The gradients are for atoms at rest. Vzz is the tensor's principal value of largest size. A coupling is the size of eQVzz/h, for the isotope's tabulated quadrupole moment Q (Stone, IAEA, INDC(NDS)-0833, 2021).", "Spin–orbit coupling is left out, which can move the gradients at and beside In. In our tests it moved some heavy elements' by next to nothing, and Bi's in Bi₂Se₃ by over half."], "caution": "Some of these results are doubtful; see the notes after them.", "structure": {"cell": {"a": 4.554, "c": 3.045}, "sites": [["Ru", "1a", 0, 0, 0], ["In", "2e", 0, 0.5, 0.5]], "relaxed_in": "r²SCAN", "starting_structure": "a calculated one from the Alexandria database"}, "values": {"sites": {"Ru": {"Vzz_1e21_V_per_m2": -5.21, "asymmetry": 0.0, "isotope": "101Ru", "quadrupole_coupling_size_MHz": 58.0, "highest_NQR_line_MHz": 17.4}, "In": {"Vzz_1e21_V_per_m2": 28.4, "asymmetry": 0.57, "Vzz_axis": "at right angles to c", "isotope": "115In", "quadrupole_coupling_size_MHz": 530, "highest_NQR_line_MHz": 86.1}}}, "ground_state": {"method": "r²SCAN", "program": "dft", "energy_above_hull_meV_per_atom": 48, "magnetic_order": "none"}, "notes_on_the_results": {"notes": ["By Löwdin's projections, In's p orbital along the axis of Vzz holds 0.47 electrons, and the two across it 0.74 each on average. These counts move charge from anions to cations, so they compare only between sites with like neighbours, and to about 0.03 electron. In our tests such counts followed large changes of a gradient, but not always those of about 10%.", "At Ru, a coarser mesh of k-points may change the gradient by up to a quarter, or by 0.04 × 10²¹ V/m² where it is small."]}, "run_times": {"this_property": ["r²SCAN single point with electric field gradients (3 atoms, 16,200 k-points): 14 s on 16 vCPUs (AMD EPYC).", "r²SCAN single point with electric field gradients (3 atoms, 6,084 k-points): 15 s on 4 vCPUs (Intel Xeon).", "r²SCAN single point (3 atoms, 3,328 k-points): 10 s on 4 vCPUs (AMD EPYC).", "Together these used 5.4 vCPU-minutes."]}}